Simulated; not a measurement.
{"formula": "Sc3Hf2ZrN6", "space_group": "C2/m", "property": "orbital make-up of the electronic states", "method": {"name": "r²SCAN, with Löwdin's projections of the states", "program": "our DFT code", "known_error": "In our tests on 61 crystals, our DFT code and VASP agreed within 0.05 eV on a centre and 1 point on a share nine times in ten, but another choice of orbitals often changes a share by 10 to 60% of itself, and typically moves a centre by 0.1 eV, or by 0.3 for an early metal's d and 0.7 for a metal's p."}, "notes": ["Our DFT code projects the states on free atoms' orbitals, made orthogonal by Löwdin's method, and our own script averages over energy, so counts and shares are approximate.", "A shell's centre is the mean energy of the middle 80% of its filled states, over all its element's atoms, and its marks are the means around their 10% and 90% points. Its count includes its share of the bonds, so a formally empty shell has one too.", "What a shell has below the lowest energy that is counted, as in the 2s bands of N, O and F, is left out, so its count can be short.", "Energies are from the Fermi level, and states are counted down to −12 eV. A shell may have gaps between its marks, so its centre is a mean and needn't be a level. Weight in a distant band can pull a mark far out, and the centre too.", "Densities of states are of both spins, and are converged to about 5%, except beside narrow peaks and in dips. Those at the Fermi level are averaged over about 0.1 eV, so beside a steep edge they take in its tail.", "The rest of the states lies in shells that aren't named, such as most elements' outer s, or in no orbital, as between the atoms. Most metals' empty p shells aren't projected on, so their neighbours' counts and shares take in part of that weight.", "The d shell of Sc is wide enough to take in part of the neighbours' states, so its weight in the filled states and at the Fermi level can be too high.", "These states are calculated without spin–orbit coupling, which would split Hf 5d."], "values": {"filled_shells": {"Sc 3d": {"electrons_per_atom": 1.5, "centre_eV": -4.09, "lower_mark_eV": -6.3, "upper_mark_eV": -0.6}, "Hf 5d": {"electrons_per_atom": 2.2, "centre_eV": -4.82, "lower_mark_eV": -6.7, "upper_mark_eV": -0.9}, "Zr 4d": {"electrons_per_atom": 2.4, "centre_eV": -4.44, "lower_mark_eV": -6.7, "upper_mark_eV": -0.5}, "N 2p": {"electrons_per_atom": 4.2, "centre_eV": -4.93, "lower_mark_eV": -6.5, "upper_mark_eV": -3.5}}, "states_at_the_fermi_level_per_eV_per_atom": 0.23, "mean_states_per_eV_per_atom_in_ranges_from_the_fermi_level": {"−1.5 to 0 eV": 0.14, "−0.3 to 0 eV": 0.22, "0 to 0.3 eV": 0.24, "0 to 1.5 eV": 0.32}, "shares_at_the_fermi_level_percent": {"Sc 3d": 33, "Hf 5d": 26, "Zr 4d": 21, "N 2p": 18, "the rest": 3}, "states_at_the_fermi_level_per_eV_per_atom_of_its_element": {"Sc 3d": 0.3, "Hf 5d": 0.35, "Zr 4d": 0.56, "N 2p": 0.079}}, "structure": {"cell": {"a": 5.537, "b": 9.59, "c": 5.536, "beta": 109.46}, "sites": [["Sc", "2a", 0, 0, 0], ["Sc", "4g", 0, 0.3334, 0], ["Hf", "4h", 0, 0.167, 0.5], ["Zr", "2d", 0, 0.5, 0.5], ["N", "4i", 0.2448, 0, 0.747], ["N", "8j", 0.249, 0.1688, 0.2534]], "relaxed_in": "r²SCAN", "starting_structure": "a calculated one from the Alexandria database"}, "ground_state": {"method": "r²SCAN", "program": "our DFT code", "energy_above_hull_meV_per_atom": 9, "magnetic_order": "none"}, "notes_on_the_results": {"notes": ["Within 1.5 eV of the Fermi level the density of states, per eV and atom and averaged over about 0.1 eV, is highest (0.40) at +1.35 eV. Within 1.5 eV of the Fermi level it is lowest (0.072) at the lower end of that range."]}, "run_times": {"this_property": ["Our DFT code, r²SCAN single point with density of states (12 atoms, 448 k-points, 2,548-point k-mesh for the density of states): 45 s on 16 vCPUs (AMD EPYC)."]}}